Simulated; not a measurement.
{"formula": "Ni4As3Se5", "space_group": "R3", "property": "relaxed structure and formation energy", "method": {"name": "r²SCAN", "program": "dft", "known_error": "On magnetic metals in our tests, it missed measured formation enthalpies by 0.08 eV per atom and volumes by 2% on average. Its competing phases and elements may have used any of our builds. Put on one zero, their energies agreed within 0.13 meV per atom in nine of ten, but about one magnetic run in fifty ended in another state."}, "notes": ["A learned potential took the relaxation's first steps, and DFT finished it. No distortion of lower symmetry was looked for, except any that an order of spins or orbitals brings, so the crystal may be unstable against one.", "The hull is built from a list of measured and predicted phases of these elements, in the same method. Most of those were relaxed by a learned potential and then loosely by DFT, which in a few left the potential's cell as it was.", "In our tests the cohesive energies of 22 transition metals missed by 0.4 eV per atom on average, and a compound carries its elements' errors in proportion.", "The states at the Fermi level are averaged over about 0.1 eV.", "A label such as Ni1 counts that element's sites, in the structure's order.", "Our list of phases has no other structure of this formula, so none was compared."], "values": {"formation_energy_eV_per_atom": -0.298, "energy_above_hull_meV_per_atom": 21, "cohesive_energy_eV_per_atom": 3.62, "band_gap_eV": 0.0, "states_at_fermi_level_per_eV_per_atom": 0.4, "unenhanced_sommerfeld_coefficient_mJ_per_K2_per_mol_of_atoms": 0.95, "density_g_per_cm3": 6.96, "volume_Å3_per_atom": 16.98, "magnetic_order": "ferrimagnetic", "kind_of_order_is_decided_in_this_method": false, "net_moment_μB_per_formula_unit": 0.72, "dimensions_of_bonding": 3, "is_polar": true, "nearest_neighbours_Å": {"Ni–As": 2.41, "Se–Se": 2.42, "As–Se": 2.44}, "neighbours": {"Ni1": "3 As at 2.41 Å and 3 Se at 2.46 Å [NiAs₃Se₃ octahedron, angles 85 to 96°]", "Ni2": "2 As at 2.42 and 2.44 Å and 4 Se at 2.45 to 2.49 Å [NiAs₂Se₄ octahedron, angles 84 to 96°]", "As": "3 Ni (1 at 2.41, 1 at 2.42 and 1 at 2.44 Å) and 1 Se at 2.44 Å", "Se1": "1 Se at 2.42 Å and 3 Ni at 2.45 Å", "Se2": "1 Se at 2.42 Å and 3 Ni at 2.46 Å", "Se3": "1 As at 2.44 Å and 3 Ni (1 at 2.46, 1 at 2.47 and 1 at 2.49 Å)"}, "lowest_mixture_of_other_formulas": [{"formula": "NiAsSe", "space_group": "P2_1/c", "share_of_atoms": 0.75, "formation_energy_eV_per_atom": -0.317, "structure_is_by_analogy": true}, {"formula": "NiSe2", "space_group": "Pa-3", "share_of_atoms": 0.25, "formation_energy_eV_per_atom": -0.325, "structure_is_from": "the Materials Project"}], "energy_above_that_mixture_meV_per_atom": 21}, "structure": {"cell": {"a": 8.341, "c": 10.143}, "sites": [["Ni", "3a", 0, 0, 0], ["Ni", "9b", 0.0004, 0.4958, 0.9956], ["As", "9b", 0.0893, 0.4167, 0.7891], ["Se", "3a", 0, 0, 0.376], ["Se", "3a", 0, 0, 0.615], ["Se", "9b", 0.0089, 0.7555, 0.8695]], "relaxed_in": "r²SCAN", "before_relaxation": {"source": "a calculated one, made by putting other elements into a structure from the Materials Project or the Crystallography Open Database and relaxing it with the learned potential PET-OMat", "space_group": "R3", "cell": {"a": 8.317, "c": 10.22}, "sites": [["Ni", "3a", 0, 0, 0], ["Ni", "9b", 0, 0.4965, 0.997], ["As", "9b", 0.0864, 0.4182, 0.79], ["Se", "3a", 0, 0, 0.3726], ["Se", "3a", 0, 0, 0.6207], ["Se", "9b", 0.0053, 0.7531, 0.8715]]}}, "notes_on_the_results": {"notes": ["Through its 3 Se, Ni1 shares corners with 6 Ni (Ni–Se–Ni 116°). Through its 4 Se, Ni2 shares corners with 8 Ni (Ni–Se–Ni 115 to 116°). That count leaves out As.", "The formation energy is relative to ferromagnetic fcc Ni, black As (not its usual form) and trigonal Se.", "The NiAsSe in the mixture lies 3 meV per atom below a measured form, which is in space group P2_13 (COD 9012260).", "The magnetic order is undecided, since most of the net moment is that of Ni spins, alone or in chains or layers, on which the other spins' couplings largely cancel, and no order was obtained that differs only in that these alternate. Only some starts reach its moments, and DFT often gives such a metal moments that the real one lacks, so this one's may not be real."]}, "run_times": {"relaxation_and_ground_state": ["r²SCAN single point, 4 runs (12 atoms): from 22 s (196 k-points, light settings) to 53 s (54 k-points, spin-polarised) on 4 vCPUs (AMD EPYC), summing to 2.2 min.", "r²SCAN single point, 13 runs: from 12 s (12 atoms, 432 k-points) to 4.2 min (24 atoms, 108 k-points, spin-polarised, light settings) on 16 vCPUs, summing to 14 min.", "r²SCAN relaxation, 5 runs: from 23 s (12 atoms, 250 k-points, 5 steps) to 4.7 min (24 atoms, 100 k-points, spin-polarised, 6 steps) on 16 vCPUs, summing to 8.1 min.", "r²SCAN single point with band energies (12 atoms, 432 k-points, bands at 538 k-points, spin-polarised): 2.9 min on 16 vCPUs (AMD EPYC).", "Together these used 6.8 vCPU-hours."]}}